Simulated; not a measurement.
{"formula": "Sr4Al6CrO16", "space_group": "I-4m2", "property": "elastic stiffness", "method": {"name": "r²SCAN, from the stresses under small strains with the atoms relaxed, at 0 K", "program": "dft", "known_error": "In our tests of r²SCAN on semiconductors and insulators without moments, the bulk modulus was typically 6% from the measured one (167 crystals), and the shear modulus 4%, mostly too high (57)."}, "notes": ["The remaining notes are on the crystal's structure and ground state.", "In a chromate or an alkali metal's vanadate, the gap in r²SCAN can be too wide, as four were by 15 to 23% in our tests."], "caution": "Some of these results are doubtful; see the notes after them.", "structure": {"cell": {"a": 9.402, "c": 9.552}, "sites": [["Sr", "8g", 0.2435, 0.2435, 0], ["Al", "2a", 0, 0, 0], ["Al", "2b", 0, 0, 0.5], ["Al", "8i", 0.2485, 0, 0.2532], ["Cr", "2c", 0, 0.5, 0.25], ["O", "8h", 0.3388, 0.8388, 0.25], ["O", "8i", 0.1553, 0, 0.0966], ["O", "8i", 0.1635, 0, 0.4145], ["O", "8i", 0.3572, 0, 0.8507]], "relaxed_in": "r²SCAN", "starting_structure": "a calculated one from the Materials Project"}, "values": {"bulk_modulus_GPa": null, "shear_modulus_GPa": null, "young_modulus_GPa": null, "poisson_ratio": null, "elastically_stable": null, "elastic_constants_GPa": null, "density_g_per_cm3": 3.23}, "ground_state": {"method": "r²SCAN", "program": "dft", "energy_above_hull_meV_per_atom": 8, "magnetic_order": "none"}, "notes_on_the_results": {"notes": ["A strain of about 1% moves atoms by up to 0.33 Å, too far for the stresses to be taken as linear in it, so there are no reliable elastic constants. The crystal is very soft along that motion, or unstable. Atoms of the site O4, counting that element's sites in the structure's order, move furthest, one of them roughly along a, under the strain ε₂ = +1%, ε₅ = +1.5% (x along a and y in the plane of a and b).", "A linear fit to the stresses all the same gives, in GPa, C₁₁ = 126, C₁₂ = 65.9, C₁₃ = 72.4, C₃₃ = 139, C₄₄ = 32.9, C₆₆ = 59.2 (atoms relaxed under strains of about 1%, x along a and y in the plane of a and b). Hill's mean of those gives a bulk modulus of 90.0 GPa and a shear modulus of 35.7 GPa. These numbers may be far off, and don't count as results.", "The remaining notes are on the crystal's structure and ground state.", "The crystal lies 8 meV per atom above another structure of this formula, in space group Pna2_1."]}, "run_times": {"this_property": ["r²SCAN relaxation in a fixed cell for the elastic constants, 4 runs (27 atoms, 45 k-points): from 31 s (5 steps) to 43 s (7 steps) on 16 vCPUs (AMD EPYC), summing to 2.4 min."]}}